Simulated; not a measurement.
{"formula": "K4ZnAs2", "space_group": "R-3m", "property": "point defect", "of": {"defect": "Ba on K's site", "site": ["K", "6c", 0, 0, 0.2085]}, "method": {"name": "HSE06 supercell at one k-point, with the atoms held where r²SCAN+rVV10 left them after a search in PBEsol, and corrected for its size", "program": "VASP 6.6.1, with our DFT code for the band gap and the permittivities, and pydefect 0.10.1 for the correction"}, "notes": ["Charges from +1 to −1 were calculated, in a supercell of 56 atoms whose images lie 11.4 Å apart. There, at one mean-value k-point, away from Γ, VASP relaxed eleven defect structures with PBEsol, and then, with r²SCAN+rVV10, the best at each charge that the defect held. A relaxation stops, often at its first step in the second functional, once it is predicted to gain under 4 meV more in the first or 8 meV in the second, and that gain is counted. One that runs out of steps may have up to 50 meV left. The size correction (after Kumagai and Oba) uses a static permittivity of 6.4 to 10.3 by axis. Of two sites it is on the one that is lowest at a charge of +1, by 0.29 eV in PBEsol. Its other charges were started only there, and on another site its levels may differ.", "Only the nearest neighbours are listed, so longer bonds may be left out.", "A shallow level's depth isn't the hybrid's own, since the model takes its mass and permittivity from the study in r²SCAN.", "The remaining notes are on the crystal's structure and ground state.", "The gap in r²SCAN+rVV10 is typically 20 to 30% too narrow, by our tests."], "caution": "Some of these results are doubtful; see the notes after them.", "structure": {"cell": {"a": 5.69, "c": 26.706}, "sites": [["K", "6c", 0, 0, 0.2085], ["K", "6c", 0, 0, 0.3829], ["Zn", "3a", 0, 0, 0], ["As", "6c", 0, 0, 0.0854]], "relaxed_in": "r²SCAN+rVV10", "starting_structure": "a measured one from the Crystallography Open Database"}, "values": {"host_band_gap_eV": 1.43, "stable_charges": [1, 0], "transition_levels": [{"charges": "+1/0", "above_valence_band_eV": 1.37, "below_conduction_band_eV": 0.06, "kind": "shallow donor"}]}, "ground_state": {"method": "r²SCAN+rVV10", "program": "our DFT code", "energy_above_hull_meV_per_atom": 0, "magnetic_order": "none"}, "notes_on_the_results": {"notes": ["VASP then ran HSE06 on two of the defect's structures and on the perfect cell, with the atoms held. Those are the states that were stable in r²SCAN or might become so, and the hybrid hasn't tested any other charge. The valence-band top is the perfect cell's highest level, moved by r²SCAN's step from its k-point to the true top, and the gap of 1.4 eV is HSE06's by our DFT code.", "As the Fermi level rises through the gap, the defect's charge goes from +1 to 0. (+1/0) is shallow: no deeper state of its electron was found, and a hydrogen-like model with a calculated band mass of 0.27 free-electron masses binds it by roughly 0.064 eV. No negative state was found to be stable in the gap.", "Counting from the valence-band top, the study from r²SCAN+rVV10's energies, in the same gap, has (+1/0) shallow, about 0.064 eV from the conduction-band bottom by a hydrogen-like model.", "At a charge of +1, it has 4 As at 3.16 to 3.33 Å and 6 K at 3.99 to 4.10 Å, where K had 4 As at 3.29 to 3.45 Å and 6 K at 3.85 to 3.97 Å.", "At a charge of −1 the extra electrons spread widely from each of the search's usual starting structures that settled in PBEsol, whose conduction band lies too low. So four distorted starting structures were relaxed again at a k-point where that band lies 0.34 eV higher. None gave a settled structure with those electrons localised in the gap. A DX centre isn't ruled out."], "on_the_method": {"known_error": "Twenty donors' levels were 0.13 eV from measured ones on average, but the eight deeper than 0.1 eV were 0.3 off and the worst 1.2."}}, "run_times": {"this_property": ["Our DFT code, r²SCAN single point, 2 runs (7 atoms): 5 s (32 k-points) and 8 s (196 k-points) on 4 vCPUs (AMD EPYC).", "Our DFT code, r²SCAN single point with band energies, 3 runs (7 atoms, 32 k-points): from 6 s (bands at 12 k-points) to 10 s (bands at 47 k-points) on 4 vCPUs (AMD EPYC), summing to 23 s.", "Our DFT code, HSE06 single point (7 atoms, 64 k-points): 46 s on 16 vCPUs (AMD EPYC).", "Our DFT code, r²SCAN single point with band energies (7 atoms, 108 k-points, bands at 4 k-points): 6 s on 4 vCPUs (AMD EPYC).", "Our DFT code, r²SCAN DFPT Γ-point phonons, permittivity and Born charges with their ground state (7 atoms, 108 k-points, further k-points of its own for the field's response): 30 s on 16 vCPUs (AMD EPYC).", "pydefect, finite-size charge corrections, 12 runs: 2 to 4 s each on 4 vCPUs (Intel Xeon), summing to 30 s.", "Its runs, timed or not, include those on the perfect crystal, and the semilocal search for the defect's structures."]}}